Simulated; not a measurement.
{"material": "amorphous Ca₀.₈Zr₀.₂O₁.₂ on GaN", "family": "amorphous insulators on GaN and silicon carbide", "design": {"channel": "GaN", "host": "Ca", "guest": "Zr", "share": 0.2, "nitrogen": 0}, "what": "one periodic stack of amorphous Ca₀.₈Zr₀.₂O₁.₂ and GaN(0001), with two interfaces", "formula": "Ca40Ga120Zr10H18N120O69", "method": "Quenched from the melt with the learned potential PET-MAD, and partly relaxed in r²SCAN with the channel's inner planes held. The barriers use this stack's line-up, HSE06 edges for the channel, and dielectric-dependent PBE0 edges for the vibrating glass. The channel is two mirrored halves, whose backs are capped with hydrogen and face each other across a gap.", "check_against_measurements": {"summary": "Barriers for holes were compared with 18 photoemission values from three groups, mostly of simple oxides on GaN. A change of insulator within one group's values was 0.63 eV off, against 1.03 eV for predicting no change, but among the metal oxides alone it was hardly better than predicting no change. Barriers for electrons failed the same check (1.6 eV off, no better than no change), and oxynitrides, the interface's own dipole and the other properties are unchecked.", "properties": {"barrier for holes": {"bar": "missed, with an error in a change of 0.63 eV, where 0.5 was allowed and predicting no change gives 1.03", "least_change_taken_as_resolved": "0.65 eV"}}, "failed": {"barrier for electrons": "an error in a change of 1.63 eV, against a bar of 0.50 and 1.60 for predicting no change"}}, "known_limit": "Against 12 measured cases on GaN and SiC, ten of this method's conduction edges were within about 0.8 eV, as often high as low. MgO's was about 3 eV too low, and that of an oxide of Al and Ti 1.5 eV too high. So a change in the barrier for electrons between insulators was no better than predicting none.", "caveats": ["By our own rule, a cell is partly crystallised if its cations' strongest Bragg peak is over half a perfect crystal's. Glassy ones have 0.15 to 0.4 of it, and some lie between.", "The hybrid's gaps of these glasses can miss those of real films by about 2 eV either way. Silica's is 9.9 eV against a measured 8.9 (Afanas'ev and Stesmans, 2000), and MgO's barriers on GaN are 2.3 eV for holes and 0.1 for electrons, against a measured 1.2 and 2.8 (Supardan and colleagues, 2019)."], "quench_ps": 13.8, "partly_crystallised": false, "strongest_bragg_peak_of_the_cations": 0.306, "barriers_ev": {"electrons": 1.235, "holes": 0.947}, "r2scan_gap_at_one_k_point_ev": 2.201, "largest_force_left_ev_angstrom": 0.086, "structure_from_learned_potential": {"lattice_angstrom": [[9.567, 5.524, 0.0], [-9.567, 5.524, 0.0], [0.0, 0.0, 51.819]], "sites_fractional": [["Ga", 0.0002, 0.4994, 0.5417], ["Ga", 0.1686, 0.8313, 0.5401], ["Ga", 0.0023, 0.0021, 0.541], ["Ga", 0.1696, 0.3317, 0.5424], ["Ga", 0.3309, 0.6617, 0.5421], ["Ga", 0.3335, 0.1657, 0.5409], ["Ga", 0.5005, 0.5001, 0.5423], ["Ga", 0.6712, 0.8329, 0.5421], ["Ga", 0.5015, 0.9987, 0.5409], ["Ga", 0.666, 0.3309, 0.5418], ["Ga", 0.8325, 0.6647, 0.5419], ["Ga", 0.8339, 0.1644, 0.541], ["N", 0.1667, 0.6642, 0.5289], ["N", 0.3352, 0.9983, 0.5287], ["N", 0.1683, 0.1658, 0.5287], ["N", 0.3344, 0.4995, 0.5291], ["N", 0.5007, 0.8302, 0.5303], ["N", 0.5011, 0.3331, 0.5294], ["N", 0.6674, 0.6663, 0.5292], ["N", 0.8342, 0.9994, 0.5288], ["N", 0.6674, 0.1651, 0.5291], ["N", 0.8328, 0.4975, 0.5295], ["N", 0.0014, 0.8329, 0.5295], ["N", 0.0001, 0.3322, 0.5297], ["Ga", 0.1669, 0.666, 0.4912], ["Ga", 0.3337, 0.0, 0.4911], ["Ga", 0.1669, 0.1669, 0.4913], ["Ga", 0.3336, 0.4999, 0.4917], ["Ga", 0.5001, 0.8324, 0.4919], ["Ga", 0.5004, 0.3338, 0.4916], ["Ga", 0.6665, 0.6665, 0.4916], ["Ga", 0.8332, 0.9997, 0.4912], ["Ga", 0.667, 0.1668, 0.4913], ["Ga", 0.8333, 0.4997, 0.4916], ["Ga", 0.9998, 0.8332, 0.4915], ["Ga", 0.0004, 0.3333, 0.4918], ["N", 0.0, 0.5, 0.479], ["N", 0.1667, 0.8333, 0.479], ["N", 0.0, 0.0, 0.479], ["N", 0.1667, 0.3333, 0.479], ["N", 0.3333, 0.6667, 0.479], ["N", 0.3333, 0.1667, 0.479], ["N", 0.5, 0.5, 0.479], ["N", 0.6667, 0.8333, 0.479], ["N", 0.5, 0.0, 0.479], ["N", 0.6667, 0.3333, 0.479], ["N", 0.8333, 0.6667, 0.479], ["N", 0.8333, 0.1667, 0.479], ["Ga", 0.0, 0.5, 0.4412], ["Ga", 0.1667, 0.8333, 0.4412], ["Ga", 0.0, 0.0, 0.4412], ["Ga", 0.1667, 0.3333, 0.4412], ["Ga", 0.3333, 0.6667, 0.4412], ["Ga", 0.3333, 0.1667, 0.4412], ["Ga", 0.5, 0.5, 0.4412], ["Ga", 0.6667, 0.8333, 0.4412], ["Ga", 0.5, 0.0, 0.4412], ["Ga", 0.6667, 0.3333, 0.4412], ["Ga", 0.8333, 0.6667, 0.4412], ["Ga", 0.8333, 0.1667, 0.4412], ["N", 0.1667, 0.6667, 0.4289], ["N", 0.3333, 1.0, 0.4289], ["N", 0.1667, 0.1667, 0.4289], ["N", 0.3333, 0.5, 0.4289], ["N", 0.5, 0.8333, 0.4289], ["N", 0.5, 0.3333, 0.4289], ["N", 0.6667, 0.6667, 0.4289], ["N", 0.8333, 1.0, 0.4289], ["N", 0.6667, 0.1667, 0.4289], ["N", 0.8333, 0.5, 0.4289], ["N", 0.0, 0.8333, 0.4289], ["N", 1.0, 0.3333, 0.4289], ["Ga", 0.1667, 0.6667, 0.3911], ["Ga", 0.3333, 1.0, 0.3911], ["Ga", 0.1667, 0.1667, 0.3911], ["Ga", 0.3333, 0.5, 0.3911], ["Ga", 0.5, 0.8333, 0.3911], ["Ga", 0.5, 0.3333, 0.3911], ["Ga", 0.6667, 0.6667, 0.3911], ["Ga", 0.8333, 1.0, 0.3911], ["Ga", 0.6667, 0.1667, 0.3911], ["Ga", 0.8333, 0.5, 0.3911], ["Ga", 0.0, 0.8333, 0.3911], ["Ga", 1.0, 0.3333, 0.3911], ["N", 0.0, 0.5, 0.3787], ["N", 0.1667, 0.8333, 0.3787], ["N", 0.0, 0.0, 0.3787], ["N", 0.1667, 0.3333, 0.3787], ["N", 0.3333, 0.6667, 0.3787], ["N", 0.3333, 0.1667, 0.3787], ["N", 0.5, 0.5, 0.3787], ["N", 0.6667, 0.8333, 0.3787], ["N", 0.5, 0.0, 0.3787], ["N", 0.6667, 0.3333, 0.3787], ["N", 0.8333, 0.6667, 0.3787], ["N", 0.8333, 0.1667, 0.3787], ["Ga", 0.0, 0.5, 0.341], ["Ga", 0.1667, 0.8333, 0.341], ["Ga", 0.0, 0.0, 0.341], ["Ga", 0.1667, 0.3333, 0.341], ["Ga", 0.3333, 0.6667, 0.341], ["Ga", 0.3333, 0.1667, 0.341], ["Ga", 0.5, 0.5, 0.341], ["Ga", 0.6667, 0.8333, 0.341], ["Ga", 0.5, 0.0, 0.341], ["Ga", 0.6667, 0.3333, 0.341], ["Ga", 0.8333, 0.6667, 0.341], ["Ga", 0.8333, 0.1667, 0.341], ["N", 0.1667, 0.6667, 0.3286], ["N", 0.3333, 1.0, 0.3286], ["N", 0.1667, 0.1667, 0.3286], ["N", 0.3333, 0.5, 0.3286], ["N", 0.5, 0.8333, 0.3286], ["N", 0.5, 0.3333, 0.3286], ["N", 0.6667, 0.6667, 0.3286], ["N", 0.8333, 1.0, 0.3286], ["N", 0.6667, 0.1667, 0.3286], ["N", 0.8333, 0.5, 0.3286], ["N", 0.0, 0.8333, 0.3286], ["N", 1.0, 0.3333, 0.3286], ["H", 0.3333, 1.0, 0.3089], ["H", 0.1667, 0.1667, 0.3089], ["H", 0.3333, 0.5, 0.3089], ["H", 0.5, 0.8333, 0.3089], ["H", 0.6667, 0.6667, 0.3089], ["H", 0.6667, 0.1667, 0.3089], ["H", 0.8333, 0.5, 0.3089], ["H", 0.0, 0.8333, 0.3089], ["H", 1.0, 0.3333, 0.3089], ["Ga", 0.0029, 0.4967, 0.0089], ["Ga", 0.1668, 0.8369, 0.9974], ["Ga", 0.0025, 0.0121, 0.9979], ["Ga", 0.1707, 0.3409, 0.9999], ["Ga", 0.3346, 0.6664, 0.9974], ["Ga", 0.3426, 0.1622, 0.0011], ["Ga", 0.4917, 0.4954, 0.9982], ["Ga", 0.6701, 0.8351, 0.997], ["Ga", 0.4977, 0.9961, 0.9987], ["Ga", 0.6662, 0.3328, 0.007], ["Ga", 0.8359, 0.6714, 0.998], ["Ga", 0.8361, 0.179, 0.9992], ["N", 0.1668, 0.6697, 0.0115], ["N", 0.3324, 0.9923, 0.0132], ["N", 0.1754, 0.1727, 0.0114], ["N", 0.334, 0.5045, 0.0129], ["N", 0.5014, 0.8317, 0.0112], ["N", 0.5019, 0.3358, 0.0134], ["N", 0.6658, 0.6634, 0.0108], ["N", 0.8335, 0.0079, 0.0109], ["N", 0.6634, 0.1644, 0.0129], ["N", 0.8353, 0.5017, 0.0126], ["N", 0.001, 0.8399, 0.0108], ["N", 0.0037, 0.3321, 0.015], ["Ga", 0.171, 0.6711, 0.0503], ["Ga", 0.3334, 0.9986, 0.0501], ["Ga", 0.1673, 0.167, 0.0493], ["Ga", 0.3336, 0.501, 0.0499], ["Ga", 0.5008, 0.8328, 0.0489], ["Ga", 0.4979, 0.3341, 0.0511], ["Ga", 0.6659, 0.6665, 0.0488], ["Ga", 0.8331, 1.0, 0.049], ["Ga", 0.6659, 0.1636, 0.0507], ["Ga", 0.833, 0.5022, 0.0517], ["Ga", 0.0009, 0.8352, 0.0489], ["Ga", 0.0006, 0.3303, 0.0519], ["N", 0.0, 0.5, 0.0625], ["N", 0.1667, 0.8333, 0.0625], ["N", 0.0, 0.0, 0.0625], ["N", 0.1667, 0.3333, 0.0625], ["N", 0.3333, 0.6667, 0.0625], ["N", 0.3333, 0.1667, 0.0625], ["N", 0.5, 0.5, 0.0625], ["N", 0.6667, 0.8333, 0.0625], ["N", 0.5, 0.0, 0.0625], ["N", 0.6667, 0.3333, 0.0625], ["N", 0.8333, 0.6667, 0.0625], ["N", 0.8333, 0.1667, 0.0625], ["Ga", 0.0, 0.5, 0.1002], ["Ga", 0.1667, 0.8333, 0.1002], ["Ga", 0.0, 0.0, 0.1002], ["Ga", 0.1667, 0.3333, 0.1002], ["Ga", 0.3333, 0.6667, 0.1002], ["Ga", 0.3333, 0.1667, 0.1002], ["Ga", 0.5, 0.5, 0.1002], ["Ga", 0.6667, 0.8333, 0.1002], ["Ga", 0.5, 0.0, 0.1002], ["Ga", 0.6667, 0.3333, 0.1002], ["Ga", 0.8333, 0.6667, 0.1002], ["Ga", 0.8333, 0.1667, 0.1002], ["N", 0.1667, 0.6667, 0.1126], ["N", 0.3333, 1.0, 0.1126], ["N", 0.1667, 0.1667, 0.1126], ["N", 0.3333, 0.5, 0.1126], ["N", 0.5, 0.8333, 0.1126], ["N", 0.5, 0.3333, 0.1126], ["N", 0.6667, 0.6667, 0.1126], ["N", 0.8333, 1.0, 0.1126], ["N", 0.6667, 0.1667, 0.1126], ["N", 0.8333, 0.5, 0.1126], ["N", 0.0, 0.8333, 0.1126], ["N", 1.0, 0.3333, 0.1126], ["Ga", 0.1667, 0.6667, 0.1504], ["Ga", 0.3333, 1.0, 0.1504], ["Ga", 0.1667, 0.1667, 0.1504], ["Ga", 0.3333, 0.5, 0.1504], ["Ga", 0.5, 0.8333, 0.1504], ["Ga", 0.5, 0.3333, 0.1504], ["Ga", 0.6667, 0.6667, 0.1504], ["Ga", 0.8333, 1.0, 0.1504], ["Ga", 0.6667, 0.1667, 0.1504], ["Ga", 0.8333, 0.5, 0.1504], ["Ga", 0.0, 0.8333, 0.1504], ["Ga", 1.0, 0.3333, 0.1504], ["N", 0.0, 0.5, 0.1627], ["N", 0.1667, 0.8333, 0.1627], ["N", 0.0, 0.0, 0.1627], ["N", 0.1667, 0.3333, 0.1627], ["N", 0.3333, 0.6667, 0.1627], ["N", 0.3333, 0.1667, 0.1627], ["N", 0.5, 0.5, 0.1627], ["N", 0.6667, 0.8333, 0.1627], ["N", 0.5, 0.0, 0.1627], ["N", 0.6667, 0.3333, 0.1627], ["N", 0.8333, 0.6667, 0.1627], ["N", 0.8333, 0.1667, 0.1627], ["Ga", 0.0, 0.5, 0.2005], ["Ga", 0.1667, 0.8333, 0.2005], ["Ga", 0.0, 0.0, 0.2005], ["Ga", 0.1667, 0.3333, 0.2005], ["Ga", 0.3333, 0.6667, 0.2005], ["Ga", 0.3333, 0.1667, 0.2005], ["Ga", 0.5, 0.5, 0.2005], ["Ga", 0.6667, 0.8333, 0.2005], ["Ga", 0.5, 0.0, 0.2005], ["Ga", 0.6667, 0.3333, 0.2005], ["Ga", 0.8333, 0.6667, 0.2005], ["Ga", 0.8333, 0.1667, 0.2005], ["N", 0.1667, 0.6667, 0.2128], ["N", 0.3333, 1.0, 0.2128], ["N", 0.1667, 0.1667, 0.2128], ["N", 0.3333, 0.5, 0.2128], ["N", 0.5, 0.8333, 0.2128], ["N", 0.5, 0.3333, 0.2128], ["N", 0.6667, 0.6667, 0.2128], ["N", 0.8333, 1.0, 0.2128], ["N", 0.6667, 0.1667, 0.2128], ["N", 0.8333, 0.5, 0.2128], ["N", 0.0, 0.8333, 0.2128], ["N", 1.0, 0.3333, 0.2128], ["H", 0.3333, 1.0, 0.2325], ["H", 0.1667, 0.1667, 0.2325], ["H", 0.3333, 0.5, 0.2325], ["H", 0.5, 0.8333, 0.2325], ["H", 0.6667, 0.6667, 0.2325], ["H", 0.6667, 0.1667, 0.2325], ["H", 0.8333, 0.5, 0.2325], ["H", 0.0, 0.8333, 0.2325], ["H", 1.0, 0.3333, 0.2325], ["O", 0.1819, 0.83, 0.5768], ["Ca", 0.3328, 0.6712, 0.6542], ["O", 0.5228, 0.3612, 0.6881], ["O", 0.1528, 0.3544, 0.9653], ["O", 0.5084, 0.6745, 0.6297], ["O", 0.9799, 0.1566, 0.6264], ["Zr", 0.0153, 0.1238, 0.8328], ["O", 0.0088, 0.5124, 0.5779], ["O", 0.8131, 0.3234, 0.6801], ["O", 0.8229, 0.1521, 0.5779], ["O", 0.0074, 0.6666, 0.6257], ["O", 0.9145, 0.8133, 0.7722], ["O", 0.0869, 0.18, 0.7968], ["Ca", 0.6692, 0.1988, 0.9418], ["Zr", 0.651, 0.409, 0.8995], ["Ca", 0.5625, 0.087, 0.8844], ["O", 0.6262, 0.1097, 0.7906], ["O", 0.5061, 0.0034, 0.5775], ["Ca", 0.0057, 0.8376, 0.5977], ["O", 0.1901, 0.9843, 0.6229], ["O", 0.853, 0.6561, 0.9633], ["Ca", 0.9966, 0.8665, 0.9422], ["O", 0.52, 0.1621, 0.8454], ["O", 0.4436, 0.6284, 0.9158], ["Ca", 0.3273, 0.4827, 0.6027], ["Ca", 0.5498, 0.6168, 0.8783], ["Ca", 0.3632, 0.8191, 0.7088], ["Zr", 0.584, 0.4009, 0.8382], ["Zr", 0.1609, 0.6614, 0.6019], ["O", 0.4384, 0.3232, 0.8104], ["O", 0.8155, 0.3099, 0.6244], ["Ca", 0.5084, 0.8272, 0.939], ["Ca", 0.6734, 0.1255, 0.7079], ["O", 0.1663, 0.1105, 0.8511], ["Ca", 0.6682, 0.6586, 0.6028], ["O", 0.6878, 0.845, 0.5781], ["O", 0.4883, 0.7234, 0.6858], ["Ca", 0.6602, 0.489, 0.7176], ["O", 0.1804, 0.707, 0.677], ["Ca", 0.9873, 0.9894, 0.7059], ["O", 0.4851, 0.3902, 0.8748], ["Ca", 0.9145, 0.3409, 0.8869], ["O", 0.1939, 0.0285, 0.9216], ["Ca", 0.3284, 0.1009, 0.8228], ["O", 0.1047, 0.9831, 0.6739], ["O", 0.5019, 0.5015, 0.5775], ["Ca", 0.272, 0.93, 0.6604], ["Ca", 0.8405, 0.1691, 0.656], ["O", 0.4168, 0.9239, 0.9125], ["Ca", 0.6159, 0.2862, 0.6587], ["O", 0.5897, 0.9373, 0.7369], ["Ca", 0.2836, 0.1992, 0.8889], ["Zr", 0.67, 0.164, 0.601], ["O", 0.7949, 0.0118, 0.6891], ["Ca", 0.5038, 0.823, 0.5996], ["O", 0.7855, 0.4144, 0.9256], ["O", 0.4917, 0.3889, 0.7467], ["O", 0.1522, 0.0931, 0.7368], ["O", 0.0166, 0.0478, 0.9631], ["Ca", 0.2848, 0.2582, 0.7711], ["Zr", 0.8514, 0.0021, 0.6013], ["O", 0.775, 0.15, 0.9099], ["O", 0.3478, 0.081, 0.7789], ["Ca", 0.823, 0.4958, 0.6024], ["Ca", 0.163, 0.1476, 0.6415], ["O", 0.5003, 0.1432, 0.6219], ["Ca", 0.6539, 0.807, 0.7143], ["O", 0.6788, 0.8232, 0.9623], ["O", 0.3824, 0.15, 0.9673], ["O", 0.1716, 0.3304, 0.5768], ["O", 0.3153, 0.6583, 0.5783], ["Zr", 0.2614, 0.4984, 0.9337], ["Ca", 0.933, 0.7748, 0.6588], ["O", 0.6451, 0.6043, 0.8399], ["O", 0.4499, 0.4545, 0.9642], ["Ca", 0.74, 0.2345, 0.8261], ["O", 0.7353, 0.4343, 0.8117], ["Ca", 0.9629, 0.5267, 0.949], ["O", 0.0813, 0.4752, 0.9205], ["O", 0.6655, 0.3132, 0.5778], ["O", 0.7409, 0.3775, 0.8692], ["O", 0.8523, 0.2676, 0.9682], ["Ca", 0.1464, 0.9145, 0.7593], ["Ca", 0.4832, 0.328, 0.6024], ["Ca", 0.6381, 0.621, 0.9448], ["O", 0.1559, 0.5161, 0.6271], ["O", 0.8712, 0.9386, 0.8201], ["Ca", 0.9026, 0.999, 0.7784], ["O", 0.3178, 0.6563, 0.9625], ["Ca", 0.6731, 0.8428, 0.6569], ["O", 0.9894, 0.0029, 0.5765], ["Ca", 0.9645, 0.2012, 0.9387], ["Zr", 0.3394, 0.9986, 0.9384], ["O", 0.6619, 0.4857, 0.6314], ["Ca", 0.3905, 0.1846, 0.7163], ["Ca", 0.2519, 0.2258, 0.9508], ["O", 0.3477, 0.3483, 0.6334], ["O", 0.5002, 0.2073, 0.9137], ["O", 0.4566, 0.0394, 0.6879], ["Ca", 0.9967, 0.5139, 0.6587], ["O", 0.6853, 0.0075, 0.6237], ["O", 0.3258, 0.8261, 0.6221], ["Ca", 0.5094, 0.5036, 0.659], ["O", 0.5753, 0.1897, 0.7394], ["O", 0.8331, 0.662, 0.577], ["Ca", 0.0102, 0.3304, 0.5994], ["O", 0.9231, 0.2274, 0.8477], ["Zr", 0.3341, 0.0016, 0.5986], ["Ca", 0.8172, 0.7091, 0.8113], ["O", 0.8425, 0.8507, 0.6263], ["O", 0.5056, 0.997, 0.9635], ["O", 0.1718, 0.8426, 0.9616], ["O", 0.305, 0.8621, 0.7465], ["O", 0.3375, 0.1475, 0.5762], ["O", 0.701, 0.6084, 0.905], ["Ca", 0.5841, 0.3147, 0.7784], ["O", 0.7826, 0.7257, 0.6928], ["Zr", 0.4952, 0.0177, 0.7613], ["O", 0.2089, 0.3115, 0.9159]]}, "structure_after_r2scan": {"lattice_angstrom": [[9.567, 5.524, 0.0], [-9.567, 5.524, 0.0], [0.0, 0.0, 51.819]], "sites_fractional": [["Ga", 0.9988, 0.4993, 0.5418], ["Ga", 0.1669, 0.8314, 0.5404], ["Ga", 0.0003, 0.0018, 0.5413], ["Ga", 0.1679, 0.3317, 0.5425], ["Ga", 0.3291, 0.6615, 0.5424], ["Ga", 0.332, 0.1652, 0.5411], ["Ga", 0.4985, 0.4997, 0.5425], ["Ga", 0.6691, 0.8327, 0.5423], ["Ga", 0.4995, 0.9984, 0.5412], ["Ga", 0.6645, 0.3306, 0.5418], ["Ga", 0.8309, 0.6646, 0.5421], ["Ga", 0.8322, 0.1641, 0.5411], ["N", 0.1653, 0.6645, 0.5291], ["N", 0.3336, 0.9979, 0.5288], ["N", 0.1667, 0.1655, 0.5289], ["N", 0.3328, 0.4996, 0.5292], ["N", 0.4989, 0.8301, 0.5303], ["N", 0.4996, 0.3328, 0.5295], ["N", 0.6658, 0.6661, 0.5293], ["N", 0.8326, 0.9992, 0.5289], ["N", 0.6658, 0.1647, 0.5292], ["N", 0.8315, 0.4976, 0.5295], ["N", 0.0, 0.833, 0.5296], ["N", 0.9985, 0.3321, 0.5298], ["Ga", 0.1667, 0.6661, 0.4914], ["Ga", 0.3335, 0.9999, 0.4913], ["Ga", 0.1667, 0.1669, 0.4915], ["Ga", 0.3334, 0.5, 0.4918], ["Ga", 0.4998, 0.8324, 0.492], ["Ga", 0.5002, 0.3338, 0.4917], ["Ga", 0.6663, 0.6665, 0.4918], ["Ga", 0.8331, 0.9997, 0.4914], ["Ga", 0.6667, 0.1667, 0.4914], ["Ga", 0.8332, 0.4998, 0.4918], ["Ga", 0.9997, 0.8333, 0.4917], ["Ga", 0.0002, 0.3334, 0.4919], ["N", 0.0, 0.5, 0.479], ["N", 0.1667, 0.8333, 0.479], ["N", 0.0, 0.0, 0.479], ["N", 0.1667, 0.3333, 0.479], ["N", 0.3333, 0.6667, 0.479], ["N", 0.3333, 0.1667, 0.479], ["N", 0.5, 0.5, 0.479], ["N", 0.6667, 0.8333, 0.479], ["N", 0.5, 0.0, 0.479], ["N", 0.6667, 0.3333, 0.479], ["N", 0.8333, 0.6667, 0.479], ["N", 0.8333, 0.1667, 0.479], ["Ga", 0.0, 0.5, 0.4412], ["Ga", 0.1667, 0.8333, 0.4412], ["Ga", 0.0, 0.0, 0.4412], ["Ga", 0.1667, 0.3333, 0.4412], ["Ga", 0.3333, 0.6667, 0.4412], ["Ga", 0.3333, 0.1667, 0.4412], ["Ga", 0.5, 0.5, 0.4412], ["Ga", 0.6667, 0.8333, 0.4412], ["Ga", 0.5, 0.0, 0.4412], ["Ga", 0.6667, 0.3333, 0.4412], ["Ga", 0.8333, 0.6667, 0.4412], ["Ga", 0.8333, 0.1667, 0.4412], ["N", 0.1667, 0.6667, 0.4289], ["N", 0.3333, 1.0, 0.4289], ["N", 0.1667, 0.1667, 0.4289], ["N", 0.3333, 0.5, 0.4289], ["N", 0.5, 0.8333, 0.4289], ["N", 0.5, 0.3333, 0.4289], ["N", 0.6667, 0.6667, 0.4289], ["N", 0.8333, 1.0, 0.4289], ["N", 0.6667, 0.1667, 0.4289], ["N", 0.8333, 0.5, 0.4289], ["N", 0.0, 0.8333, 0.4289], ["N", 1.0, 0.3333, 0.4289], ["Ga", 0.1667, 0.6667, 0.3911], ["Ga", 0.3333, 1.0, 0.3911], ["Ga", 0.1667, 0.1667, 0.3911], ["Ga", 0.3333, 0.5, 0.3911], ["Ga", 0.5, 0.8333, 0.3911], ["Ga", 0.5, 0.3333, 0.3911], ["Ga", 0.6667, 0.6667, 0.3911], ["Ga", 0.8333, 1.0, 0.3911], ["Ga", 0.6667, 0.1667, 0.3911], ["Ga", 0.8333, 0.5, 0.3911], ["Ga", 0.0, 0.8333, 0.3911], ["Ga", 1.0, 0.3333, 0.3911], ["N", 0.0, 0.5, 0.3787], ["N", 0.1667, 0.8333, 0.3787], ["N", 0.0, 0.0, 0.3787], ["N", 0.1667, 0.3333, 0.3787], ["N", 0.3333, 0.6667, 0.3787], ["N", 0.3333, 0.1667, 0.3787], ["N", 0.5, 0.5, 0.3787], ["N", 0.6667, 0.8333, 0.3787], ["N", 0.5, 0.0, 0.3787], ["N", 0.6667, 0.3333, 0.3787], ["N", 0.8333, 0.6667, 0.3787], ["N", 0.8333, 0.1667, 0.3787], ["Ga", 0.0, 0.5, 0.341], ["Ga", 0.1667, 0.8333, 0.341], ["Ga", 0.0, 0.0, 0.341], ["Ga", 0.1667, 0.3333, 0.341], ["Ga", 0.3333, 0.6667, 0.341], ["Ga", 0.3333, 0.1667, 0.341], ["Ga", 0.5, 0.5, 0.341], ["Ga", 0.6667, 0.8333, 0.341], ["Ga", 0.5, 0.0, 0.341], ["Ga", 0.6667, 0.3333, 0.341], ["Ga", 0.8333, 0.6667, 0.341], ["Ga", 0.8333, 0.1667, 0.341], ["N", 0.1667, 0.6667, 0.3286], ["N", 0.3333, 1.0, 0.3286], ["N", 0.1667, 0.1667, 0.3286], ["N", 0.3333, 0.5, 0.3286], ["N", 0.5, 0.8333, 0.3286], ["N", 0.5, 0.3333, 0.3286], ["N", 0.6667, 0.6667, 0.3286], ["N", 0.8333, 1.0, 0.3286], ["N", 0.6667, 0.1667, 0.3286], ["N", 0.8333, 0.5, 0.3286], ["N", 0.0, 0.8333, 0.3286], ["N", 1.0, 0.3333, 0.3286], ["H", 0.3333, 1.0, 0.3089], ["H", 0.1667, 0.1667, 0.3089], ["H", 0.3333, 0.5, 0.3089], ["H", 0.5, 0.8333, 0.3089], ["H", 0.6667, 0.6667, 0.3089], ["H", 0.6667, 0.1667, 0.3089], ["H", 0.8333, 0.5, 0.3089], ["H", 0.0, 0.8333, 0.3089], ["H", 1.0, 0.3333, 0.3089], ["Ga", 0.0023, 0.4966, 0.008], ["Ga", 0.1667, 0.8374, 0.9973], ["Ga", 0.002, 0.0128, 0.9977], ["Ga", 0.1702, 0.3415, 0.9996], ["Ga", 0.3344, 0.6663, 0.9971], ["Ga", 0.3425, 0.1626, 0.0008], ["Ga", 0.4916, 0.4954, 0.9981], ["Ga", 0.6696, 0.8353, 0.9968], ["Ga", 0.4976, 0.9963, 0.9983], ["Ga", 0.666, 0.3329, 0.0066], ["Ga", 0.8352, 0.6714, 0.9977], ["Ga", 0.8355, 0.1801, 0.999], ["N", 0.1667, 0.6697, 0.0112], ["N", 0.3326, 0.993, 0.0129], ["N", 0.1753, 0.1733, 0.0112], ["N", 0.3338, 0.5047, 0.0127], ["N", 0.501, 0.8319, 0.011], ["N", 0.5016, 0.3358, 0.0133], ["N", 0.6657, 0.6641, 0.0107], ["N", 0.8331, 0.0084, 0.0107], ["N", 0.6631, 0.1646, 0.0128], ["N", 0.8352, 0.5023, 0.0124], ["N", 0.0007, 0.8403, 0.0106], ["N", 0.0034, 0.3323, 0.0147], ["Ga", 0.1707, 0.6709, 0.05], ["Ga", 0.3334, 0.9986, 0.0499], ["Ga", 0.1674, 0.1672, 0.0492], ["Ga", 0.3336, 0.5011, 0.0497], ["Ga", 0.5007, 0.8327, 0.0487], ["Ga", 0.4979, 0.3342, 0.0508], ["Ga", 0.6659, 0.6665, 0.0486], ["Ga", 0.8328, 0.0001, 0.0488], ["Ga", 0.6657, 0.1635, 0.0506], ["Ga", 0.8331, 0.5024, 0.0514], ["Ga", 0.0007, 0.8352, 0.0487], ["Ga", 0.0007, 0.3305, 0.0516], ["N", 0.0, 0.5, 0.0625], ["N", 0.1667, 0.8333, 0.0625], ["N", 0.0, 0.0, 0.0625], ["N", 0.1667, 0.3333, 0.0625], ["N", 0.3333, 0.6667, 0.0625], ["N", 0.3333, 0.1667, 0.0625], ["N", 0.5, 0.5, 0.0625], ["N", 0.6667, 0.8333, 0.0625], ["N", 0.5, 0.0, 0.0625], ["N", 0.6667, 0.3333, 0.0625], ["N", 0.8333, 0.6667, 0.0625], ["N", 0.8333, 0.1667, 0.0625], ["Ga", 0.0, 0.5, 0.1002], ["Ga", 0.1667, 0.8333, 0.1002], ["Ga", 0.0, 0.0, 0.1002], ["Ga", 0.1667, 0.3333, 0.1002], ["Ga", 0.3333, 0.6667, 0.1002], ["Ga", 0.3333, 0.1667, 0.1002], ["Ga", 0.5, 0.5, 0.1002], ["Ga", 0.6667, 0.8333, 0.1002], ["Ga", 0.5, 0.0, 0.1002], ["Ga", 0.6667, 0.3333, 0.1002], ["Ga", 0.8333, 0.6667, 0.1002], ["Ga", 0.8333, 0.1667, 0.1002], ["N", 0.1667, 0.6667, 0.1126], ["N", 0.3333, 1.0, 0.1126], ["N", 0.1667, 0.1667, 0.1126], ["N", 0.3333, 0.5, 0.1126], ["N", 0.5, 0.8333, 0.1126], ["N", 0.5, 0.3333, 0.1126], ["N", 0.6667, 0.6667, 0.1126], ["N", 0.8333, 1.0, 0.1126], ["N", 0.6667, 0.1667, 0.1126], ["N", 0.8333, 0.5, 0.1126], ["N", 0.0, 0.8333, 0.1126], ["N", 1.0, 0.3333, 0.1126], ["Ga", 0.1667, 0.6667, 0.1504], ["Ga", 0.3333, 1.0, 0.1504], ["Ga", 0.1667, 0.1667, 0.1504], ["Ga", 0.3333, 0.5, 0.1504], ["Ga", 0.5, 0.8333, 0.1504], ["Ga", 0.5, 0.3333, 0.1504], ["Ga", 0.6667, 0.6667, 0.1504], ["Ga", 0.8333, 1.0, 0.1504], ["Ga", 0.6667, 0.1667, 0.1504], ["Ga", 0.8333, 0.5, 0.1504], ["Ga", 0.0, 0.8333, 0.1504], ["Ga", 1.0, 0.3333, 0.1504], ["N", 0.0, 0.5, 0.1627], ["N", 0.1667, 0.8333, 0.1627], ["N", 0.0, 0.0, 0.1627], ["N", 0.1667, 0.3333, 0.1627], ["N", 0.3333, 0.6667, 0.1627], ["N", 0.3333, 0.1667, 0.1627], ["N", 0.5, 0.5, 0.1627], ["N", 0.6667, 0.8333, 0.1627], ["N", 0.5, 0.0, 0.1627], ["N", 0.6667, 0.3333, 0.1627], ["N", 0.8333, 0.6667, 0.1627], ["N", 0.8333, 0.1667, 0.1627], ["Ga", 0.0, 0.5, 0.2005], ["Ga", 0.1667, 0.8333, 0.2005], ["Ga", 0.0, 0.0, 0.2005], ["Ga", 0.1667, 0.3333, 0.2005], ["Ga", 0.3333, 0.6667, 0.2005], ["Ga", 0.3333, 0.1667, 0.2005], ["Ga", 0.5, 0.5, 0.2005], ["Ga", 0.6667, 0.8333, 0.2005], ["Ga", 0.5, 0.0, 0.2005], ["Ga", 0.6667, 0.3333, 0.2005], ["Ga", 0.8333, 0.6667, 0.2005], ["Ga", 0.8333, 0.1667, 0.2005], ["N", 0.1667, 0.6667, 0.2128], ["N", 0.3333, 1.0, 0.2128], ["N", 0.1667, 0.1667, 0.2128], ["N", 0.3333, 0.5, 0.2128], ["N", 0.5, 0.8333, 0.2128], ["N", 0.5, 0.3333, 0.2128], ["N", 0.6667, 0.6667, 0.2128], ["N", 0.8333, 1.0, 0.2128], ["N", 0.6667, 0.1667, 0.2128], ["N", 0.8333, 0.5, 0.2128], ["N", 0.0, 0.8333, 0.2128], ["N", 1.0, 0.3333, 0.2128], ["H", 0.3333, 1.0, 0.2325], ["H", 0.1667, 0.1667, 0.2325], ["H", 0.3333, 0.5, 0.2325], ["H", 0.5, 0.8333, 0.2325], ["H", 0.6667, 0.6667, 0.2325], ["H", 0.6667, 0.1667, 0.2325], ["H", 0.8333, 0.5, 0.2325], ["H", 0.0, 0.8333, 0.2325], ["H", 1.0, 0.3333, 0.2325], ["O", 0.1769, 0.8303, 0.5771], ["Ca", 0.3267, 0.6732, 0.6549], ["O", 0.5191, 0.3612, 0.6882], ["O", 0.1526, 0.3556, 0.9649], ["O", 0.502, 0.673, 0.6303], ["O", 0.9752, 0.1547, 0.6267], ["Zr", 0.0068, 0.1318, 0.8311], ["O", 0.0053, 0.5117, 0.5779], ["O", 0.805, 0.317, 0.68], ["O", 0.8197, 0.1521, 0.5779], ["O", 0.0017, 0.6657, 0.6257], ["O", 0.8627, 0.849, 0.7634], ["O", 0.0651, 0.1886, 0.7946], ["Ca", 0.6677, 0.1989, 0.941], ["Zr", 0.6436, 0.4056, 0.8984], ["Ca", 0.5578, 0.0859, 0.884], ["O", 0.6436, 0.0652, 0.7886], ["O", 0.5017, 0.0023, 0.5777], ["Ca", 0.0008, 0.8372, 0.5986], ["O", 0.1869, 0.9882, 0.6236], ["O", 0.8492, 0.6552, 0.9628], ["Ca", 0.9953, 0.8684, 0.942], ["O", 0.513, 0.1508, 0.8442], ["O", 0.4404, 0.6283, 0.9149], ["Ca", 0.3227, 0.482, 0.6035], ["Ca", 0.5446, 0.6131, 0.8771], ["Ca", 0.353, 0.8203, 0.7098], ["Zr", 0.5879, 0.4024, 0.8369], ["Zr", 0.156, 0.6609, 0.6021], ["O", 0.4333, 0.3279, 0.8105], ["O", 0.8121, 0.3091, 0.6244], ["Ca", 0.5064, 0.8278, 0.9384], ["Ca", 0.6621, 0.1239, 0.7082], ["O", 0.1568, 0.1162, 0.8494], ["Ca", 0.6626, 0.6578, 0.6029], ["O", 0.6816, 0.844, 0.5782], ["O", 0.4803, 0.7353, 0.6869], ["Ca", 0.6491, 0.5038, 0.7165], ["O", 0.1697, 0.7055, 0.6773], ["Ca", 0.9918, 0.0085, 0.7092], ["O", 0.4809, 0.3871, 0.8731], ["Ca", 0.9064, 0.3432, 0.8867], ["O", 0.1918, 0.0289, 0.9211], ["Ca", 0.3232, 0.1058, 0.8237], ["O", 0.0879, 0.9784, 0.6754], ["O", 0.4965, 0.4999, 0.5776], ["Ca", 0.259, 0.9277, 0.6614], ["Ca", 0.8341, 0.1648, 0.6563], ["O", 0.4143, 0.9257, 0.9123], ["Ca", 0.6077, 0.2818, 0.659], ["O", 0.5656, 0.9296, 0.7357], ["Ca", 0.2759, 0.1991, 0.888], ["Zr", 0.6662, 0.1636, 0.601], ["O", 0.7923, 0.0134, 0.691], ["Ca", 0.4989, 0.8227, 0.6004], ["O", 0.7869, 0.4115, 0.9228], ["O", 0.4836, 0.396, 0.7466], ["O", 0.1731, 0.1131, 0.7362], ["O", 0.0149, 0.0489, 0.9629], ["Ca", 0.275, 0.2705, 0.7713], ["Zr", 0.8462, 0.0008, 0.6016], ["O", 0.7713, 0.1471, 0.9095], ["O", 0.3506, 0.0836, 0.7807], ["Ca", 0.8184, 0.4951, 0.6025], ["Ca", 0.1573, 0.1483, 0.6429], ["O", 0.4976, 0.1438, 0.6218], ["Ca", 0.6508, 0.8114, 0.7161], ["O", 0.6762, 0.8233, 0.9621], ["O", 0.3819, 0.1522, 0.967], ["O", 0.1678, 0.332, 0.5769], ["O", 0.312, 0.659, 0.5785], ["Zr", 0.2591, 0.4996, 0.9331], ["Ca", 0.919, 0.7717, 0.6596], ["O", 0.645, 0.6049, 0.8375], ["O", 0.4521, 0.4558, 0.964], ["Ca", 0.7235, 0.2125, 0.8245], ["O", 0.72, 0.4046, 0.8097], ["Ca", 0.9575, 0.5262, 0.9478], ["O", 0.0793, 0.4756, 0.92], ["O", 0.6621, 0.3128, 0.5777], ["O", 0.7313, 0.3735, 0.8679], ["O", 0.8508, 0.2718, 0.9681], ["Ca", 0.1424, 0.9351, 0.7602], ["Ca", 0.4774, 0.3266, 0.6028], ["Ca", 0.6357, 0.6224, 0.944], ["O", 0.1513, 0.5164, 0.6272], ["O", 0.8505, 0.9496, 0.8191], ["Ca", 0.8381, 0.026, 0.7789], ["O", 0.3188, 0.6563, 0.9621], ["Ca", 0.6653, 0.8374, 0.6585], ["O", 0.9836, 0.0008, 0.5767], ["Ca", 0.9634, 0.203, 0.9382], ["Zr", 0.3371, 0.0001, 0.9382], ["O", 0.6559, 0.4829, 0.6308], ["Ca", 0.3921, 0.19, 0.717], ["Ca", 0.2521, 0.2284, 0.9506], ["O", 0.343, 0.3473, 0.634], ["O", 0.4969, 0.2077, 0.9135], ["O", 0.4474, 0.0437, 0.6881], ["Ca", 0.988, 0.5112, 0.6586], ["O", 0.6808, 0.0072, 0.6239], ["O", 0.3197, 0.8262, 0.6223], ["Ca", 0.5116, 0.5061, 0.6592], ["O", 0.5701, 0.1846, 0.7416], ["O", 0.8295, 0.6625, 0.5771], ["Ca", 0.0065, 0.3295, 0.5999], ["O", 0.9169, 0.2313, 0.8472], ["Zr", 0.3299, 0.0013, 0.5993], ["Ca", 0.7792, 0.7369, 0.8056], ["O", 0.8355, 0.8485, 0.6263], ["O", 0.5053, 0.9982, 0.9632], ["O", 0.1708, 0.8449, 0.9614], ["O", 0.2907, 0.8685, 0.7473], ["O", 0.3349, 0.1461, 0.5762], ["O", 0.6927, 0.6034, 0.904], ["Ca", 0.5677, 0.3154, 0.7769], ["O", 0.7391, 0.7017, 0.688], ["Zr", 0.4863, 0.0096, 0.7624], ["O", 0.2081, 0.3125, 0.9156]]}, "definitions": "The barrier for holes is the channel's valence edge less the insulator's, and that for electrons is the insulator's conduction edge less the channel's. By our own rule, the glass's valence edge passes over one filled level for every 20 anions, which in oxides usually puts it 0.2 to 0.7 eV under the highest, and with nitrogen can put it further. Its conduction edge passes over up to as many empty levels that are spread over fewer than ten atoms.", "run_times": ["r²SCAN and HSE06 on the channel's crystal (4 atoms): 11 s on 16 vCPUs (Intel Xeon).", "melt, quench and vibrations of the glass with PET-MAD, 6 runs (110 atoms): 1,122 to 1,325 s each on 4 vCPUs (Intel Xeon).", "r²SCAN relaxation of the glass in the DFT code, 6 runs (110 atoms): 124 to 864 s each on 16 vCPUs (AMD EPYC, Intel Xeon).", "levels of the glass in the DFT code, once with HSE06 and twice with dielectric-dependent PBE0, 6 runs (110 atoms): 253 to 514 s each on 16 vCPUs (AMD EPYC, Intel Xeon).", "melt and quench of the insulator on the channel with PET-MAD, 10 runs (287 atoms): 592 to 1,613 s each on 16 vCPUs (AMD EPYC, Intel Xeon).", "r²SCAN relaxation of the stack in the DFT code, 10 runs (377 atoms): 356 to 778 s each on 16 vCPUs (AMD EPYC, Intel Xeon)."]}